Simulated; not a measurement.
{"material": "AlN with Si on 2.08% of the cation sites and C on 2.08% of the anion sites, stress-free", "wanted": "its permittivity, stiffness and piezoelectric constants", "series": ["Wurtzites with 1 Si on cation sites and 1 C on anion sites, in a cell of 48 formula units, stress-free: the host changes", "AlN with 1 X on cation sites and 1 C on anion sites, in a cell of 48 formula units, stress-free: the element X changes", "AlN with n Si on cation sites and n C on anion sites, in a cell of 48 formula units, stress-free: the number n changes"], "method": "Plane-wave PAW DFT in our DFT code, at 0 K, in a neutral periodic cell of 48 formula units, Al47SiCN47, with a smooth cutoff centred at 570 eV (510 in HSE06). Structures were searched with the learned potential PET-MAD, and relaxed on the forces of r²SCAN+rVV10. The cations are in one fixed quasi-random arrangement. Vacancies and guest anions are on the lowest sites that a search of the stress-free phase found. The cell's a and c are relaxed, and it keeps its hexagonal shape. Values in r²SCAN, PBEsol, LDA and HSE06 are each relaxed again in that functional, on its own lattice. Gaps are between the last filled and the first empty level on four k-points that include Γ, after a search for lower electronic states. Optical permittivities and Born charges are by perturbation theory, on k-points that our DFT code refines. The ions' harmonic response, the stiffness and the Berry phases are by finite differences on the k-point (¼, ¼, ¼), and in HSE06 on those four points.", "definitions": "Permittivities are relative and at fixed strain, stiffnesses are at fixed field, and piezoelectric constants are the proper ones. All are those of one domain, with no part from moving walls, hopping defects or a change of phase. Axis 3 is c, from a cation to the anion that it bonds along c, and the tensors are averaged about it. d33f = e33/C33 and e31f = e31 − e33·C13/C33 are a clamped film's, kt² = e33²/(e33² + ε₀·ε33·C33), and the sound speed is the longitudinal one at open circuit. The effective polar frequency is that at which one vibration with all the Born charges' strength would give the ions' part of the permittivity. The shifts are means along axis 3, for a field or a strain along it, and linearity is tested only there. Coordinations are Hoppe's effective ones.", "known_errors": ["Mean errors of r²SCAN+rVV10 against measurements at room temperature, with marks that were set beforehand: undoped wurtzites' stiffness, 5% on 15 values (mark 10%); undoped wurtzites' piezoelectric constants, 17% on 6 values (mark 20%); undoped wurtzites' static permittivity, 8% on 5 values (mark 15%); AlScN's stiffness, 5% on 14 values (mark 10%) and 8% on 6 changes with doping (mark 50%); AlScN's piezoelectric constants e, 10% on 11 values (mark 20%) and 22% on 2 changes with doping (mark 50%); AlScN's piezoelectric constants d, 13% on 7 values (mark 30%); d33 in wurtzite alloys other than AlScN, 57% on 4 values (mark 30%), which misses; their gain in d33, 37% on 6 changes with doping (mark 50%); AlN alloys' coupling, 36% on 7 values (mark 30%) and 65% on 2 changes with doping (mark 50%), which misses; AlN alloys' sound speed, 6% on 5 values (mark 7%) and 20% on 3 changes with doping (mark 50%); AlN alloys' static permittivity, 19% on 8 values (mark 20%); wurtzites' optical permittivity, 12% on 11 values (mark 10%) and 37% on 5 changes with doping (mark 50%), which misses.", "For AlN and its alloys alone, the sizes were off by these amounts: static permittivity −35 to +15% (9 values); constants e −13 to +24% (14 values); constants d −22 to +28% (9 values); coupling −4 to +94% (7 values); stiffness −16 to +14% (19 values); optical permittivity −6 to −3% (3 values).", "Most alloys' measured values are films' or resonators', and laboratories differ by up to about half, so that error may not all be the method's. Strained films, GaN's piezoelectric constants and hosts other than AlN, GaN and ZnO weren't checked against measurements.", "Against denser k-meshes, in three alloys, the semilocal permittivities, stiffnesses and e33 moved by 0.2% at most, and the shears' e by under 2%.", "In 8 polar cells VASP, along our DFT code's patterns of shifts, differed on average by 12.6% in the ions' part of ε33, 1.2% in e33 and 0.3% in C33.", "In 12 nitride alloys, the standard deviation between two or three quasi-random arrangements was 0 to 8% in e33, 1 to 12% in d33f and 0 to 5% in ε33."], "phases": {"wurtzite": {"static_permittivity_33": {"r²SCAN+rVV10": 9.27, "r²SCAN": 9.29, "PBEsol": 9.93, "LDA": 9.66, "HSE06": 9.26}, "static_permittivity_11": {"r²SCAN+rVV10": 7.83, "r²SCAN": 7.85, "PBEsol": 8.34, "LDA": 8.14, "HSE06": 7.8}, "optical_permittivity_33": {"r²SCAN+rVV10": 4.43, "r²SCAN": 4.42, "PBEsol": 4.83, "LDA": 4.72, "HSE06": 4.36}, "optical_permittivity_11": {"r²SCAN+rVV10": 4.24, "r²SCAN": 4.22, "PBEsol": 4.59, "LDA": 4.5, "HSE06": 4.18}, "e33_C_per_m2": {"r²SCAN+rVV10": 1.51, "r²SCAN": 1.46, "PBEsol": 1.59, "LDA": 1.65, "HSE06": 1.53}, "e31_C_per_m2": {"r²SCAN+rVV10": -0.6, "r²SCAN": -0.57, "PBEsol": -0.64, "LDA": -0.66, "HSE06": -0.6}, "e15_C_per_m2": {"r²SCAN+rVV10": -0.31, "r²SCAN": -0.3, "PBEsol": -0.34, "LDA": -0.36, "HSE06": -0.32}, "d33_pm_per_V": {"r²SCAN+rVV10": 5.1, "r²SCAN": 4.9, "PBEsol": 6.0, "LDA": 5.9, "HSE06": 5.2}, "d31_pm_per_V": {"r²SCAN+rVV10": -2.1, "r²SCAN": -2.0, "PBEsol": -2.5, "LDA": -2.4, "HSE06": -2.1}, "d15_pm_per_V": {"r²SCAN+rVV10": -2.5, "r²SCAN": -2.4, "PBEsol": -3.0, "LDA": -3.1, "HSE06": -2.6}, "d33f_pm_per_V": {"r²SCAN+rVV10": 3.92, "r²SCAN": 3.8, "PBEsol": 4.48, "LDA": 4.44, "HSE06": 4.02}, "e31f_C_per_m2": {"r²SCAN+rVV10": -1.01, "r²SCAN": -0.97, "PBEsol": -1.11, "LDA": -1.16, "HSE06": -1.04}, "thickness_coupling_kt2_percent": {"r²SCAN+rVV10": 6.7, "r²SCAN": 6.3, "PBEsol": 7.5, "LDA": 7.9, "HSE06": 7.0}, "C33_GPa": {"r²SCAN+rVV10": 385, "r²SCAN": 384, "PBEsol": 354, "LDA": 371, "HSE06": 381}, "C11_GPa": {"r²SCAN+rVV10": 409, "r²SCAN": 408, "PBEsol": 379, "LDA": 397, "HSE06": 408}, "C12_GPa": {"r²SCAN+rVV10": 140, "r²SCAN": 137, "PBEsol": 136, "LDA": 143, "HSE06": 140}, "C13_GPa": {"r²SCAN+rVV10": 107, "r²SCAN": 104, "PBEsol": 106, "LDA": 112, "HSE06": 109}, "C44_GPa": {"r²SCAN+rVV10": 123, "r²SCAN": 123, "PBEsol": 111, "LDA": 116, "HSE06": 123}, "sound_speed_along_c_km_per_s": {"r²SCAN+rVV10": 11.22, "r²SCAN": 11.21, "PBEsol": 10.85, "LDA": 10.99, "HSE06": 11.18}, "gap_eV": {"r²SCAN+rVV10": 4.42, "r²SCAN": 4.43, "PBEsol": 3.72, "LDA": 4.0, "HSE06": 5.11}, "lattice_constants_A": {"r²SCAN+rVV10": [3.104, 4.974], "r²SCAN": [3.107, 4.98], "PBEsol": [3.113, 4.984], "LDA": [3.088, 4.945], "HSE06": [3.105, 4.969]}, "what_explains_them_in_r²SCAN+rVV10": {"c_over_a": 1.602, "mean_u": 0.3817, "least_and_most_buckling_of_a_column_A": [0.56, 0.65], "volume_per_cation_site_A3": 20.75, "density_g_per_cm3": 3.279, "by_element": {"Al": {"coordination": 4.0, "bond_A": 1.891, "bader_charge_e": 2.5, "born_charge_11_33_e": [2.53, 2.69], "shift_against_N_pm_per_MV_per_cm": 0.21, "shift_against_N_pm_per_percent_of_strain": 0.93}, "Si": {"coordination": 4.0, "bond_A": 1.799, "bader_charge_e": 3.08, "born_charge_11_33_e": [2.96, 2.91], "shift_against_N_pm_per_MV_per_cm": 0.16, "shift_against_N_pm_per_percent_of_strain": 0.47}, "N": {"coordination": 4.0, "bond_A": 1.888, "bader_charge_e": -2.5, "born_charge_11_33_e": [-2.54, -2.7]}, "C": {"coordination": 3.8, "bond_A": 1.881, "bader_charge_e": -3.05, "born_charge_11_33_e": [-2.59, -2.65], "shift_against_N_pm_per_MV_per_cm": -0.04, "shift_against_N_pm_per_percent_of_strain": -0.46}}, "vacancies'_and_guest_anions'_sites": [{"what": "C", "bonded_sites": ["Al", "Al", "Al", "Si"], "nearest_dopant_A": 1.9}], "effective_polar_frequency_11_33_per_cm": [681, 623], "ions'_part_of_the_permittivity_33": {"linear": 4.84, "between fields of ±1 MV/cm": 4.83}, "with_the_ions_clamped": {"e33_C_per_m2": -0.44, "C33_GPa": 475}, "ions'_part_of_e33_C_per_m2": {"linear": 1.94, "between strains of ±0.5%": 1.95}}}}, "changes": {"from": "AlN, stress-free", "the wurtzite phase's static permittivity along c": {"r²SCAN+rVV10": 0.12, "r²SCAN": 0.12, "PBEsol": 0.14, "LDA": 0.13, "HSE06": 0.11, "methods_agree_on_the_sign": "yes"}, "the wurtzite phase's e33, in C/m²": {"r²SCAN+rVV10": 0.0, "r²SCAN": 0.0, "PBEsol": 0.0, "LDA": 0.01, "HSE06": 0.0, "methods_agree_on_the_sign": "too close to tell"}, "the wurtzite phase's d33 with its plane clamped, in pm/V": {"r²SCAN+rVV10": 0.0, "r²SCAN": -0.01, "PBEsol": 0.0, "LDA": 0.01, "HSE06": 0.0, "methods_agree_on_the_sign": "too close to tell"}, "the wurtzite phase's thickness coupling kt², in %": {"r²SCAN+rVV10": -0.1, "r²SCAN": -0.1, "PBEsol": -0.1, "LDA": 0.0, "HSE06": -0.1, "methods_agree_on_the_sign": "too close to tell"}, "the wurtzite phase's C33, in GPa": {"r²SCAN+rVV10": 1, "r²SCAN": 0, "PBEsol": 0, "LDA": 0, "HSE06": 0, "methods_agree_on_the_sign": "too close to tell"}}, "r²SCAN+rVV10_structure_of_the_wurtzite_phase": {"cell_A": [[9.311, 0.0, 0.0], [0.0, 10.751, 0.0], [0.0, 0.0, 9.947]], "fractional_positions": {"Al": "0.0002 0.9998 0.0005; 0.1668 0.2497 0.0004; 0.9997 0.1667 0.2501; 0.1669 0.4166 0.2502; 0.9992 0.0017 0.5009; 0.1644 0.2496 0.5012; 0.9993 0.1669 0.7510; 0.1662 0.4169 0.7508; 0.0001 0.5003 0.0006; 0.1669 0.7503 0.0004; 0.0002 0.6673 0.2504; 0.1688 0.9180 0.2493; 0.0007 0.5011 0.5000; 0.1694 0.7502 0.5001; 0.0000 0.6671 0.7500; 0.1649 0.9164 0.7492; 0.3337 0.9998 0.9978; 0.4997 0.2497 0.0004; 0.3331 0.1643 0.2493; 0.4997 0.4161 0.2503; 0.5012 0.2476 0.5002; 0.3326 0.1683 0.7493; 0.5000 0.4164 0.7502; 0.3333 0.4999 0.0005; 0.4999 0.7504 0.9977; 0.3345 0.6669 0.2500; 0.4992 0.9170 0.2500; 0.3330 0.4986 0.5005; 0.4988 0.7491 0.5011; 0.3332 0.6658 0.7508; 0.5012 0.9160 0.7433; 0.6662 0.9999 0.9979; 0.8332 0.2503 0.0005; 0.6670 0.1657 0.2500; 0.8334 0.4170 0.2503; 0.6671 0.0013 0.5010; 0.8336 0.2514 0.5003; 0.6673 0.1673 0.7508; 0.8335 0.4171 0.7504; 0.6666 0.5000 0.0005; 0.8333 0.7498 0.0005; 0.6658 0.6669 0.2498; 0.8327 0.9168 0.2497; 0.6663 0.4993 0.4999; 0.8325 0.7504 0.4998; 0.6669 0.6659 0.7503; 0.8335 0.9166 0.7507", "Si": "0.3344 0.9995 0.5011", "N": "0.0009 0.9998 0.1917; 0.1673 0.2496 0.1917; 0.9994 0.1671 0.4409; 0.1667 0.4152 0.4411; 0.9997 0.0005 0.6909; 0.1657 0.2503 0.6912; 0.9999 0.1666 0.9416; 0.1665 0.4163 0.9415; 0.0004 0.5004 0.1914; 0.1671 0.7512 0.1920; 0.0014 0.6686 0.4412; 0.1731 0.9228 0.4444; 0.0002 0.5006 0.6909; 0.1671 0.7504 0.6904; 0.0004 0.6669 0.9411; 0.1668 0.9168 0.9391; 0.3325 0.0004 0.1864; 0.4990 0.2490 0.1920; 0.3303 0.1590 0.4445; 0.4990 0.4142 0.4412; 0.3299 0.0018 0.6828; 0.4998 0.2494 0.6905; 0.3331 0.1666 0.9391; 0.4999 0.4163 0.9412; 0.3333 0.4998 0.1910; 0.5001 0.7497 0.1879; 0.3324 0.6637 0.4407; 0.3329 0.4991 0.6913; 0.4997 0.7473 0.6930; 0.3325 0.6662 0.9411; 0.4991 0.9172 0.9358; 0.6672 0.0000 0.1881; 0.8335 0.2503 0.1910; 0.6688 0.1686 0.4406; 0.8342 0.4177 0.4410; 0.6692 0.0016 0.6929; 0.8337 0.2507 0.6913; 0.6666 0.1675 0.9412; 0.8336 0.4170 0.9412; 0.6663 0.4995 0.1912; 0.8334 0.7498 0.1912; 0.6666 0.6654 0.4408; 0.8355 0.9171 0.4406; 0.6666 0.4993 0.6908; 0.8332 0.7501 0.6908; 0.6673 0.6663 0.9408; 0.8340 0.9163 0.9411", "C": "0.4918 0.9209 0.4455"}}, "run_times": ["one phase's search with PET-MAD, and its r²SCAN+rVV10 relaxations in our DFT code, 2 runs (96 atoms): 232 to 485 s each on 8 vCPUs (Intel Xeon).", "r²SCAN+rVV10 relaxations and responses to fields and strains, for 1 phase, in our DFT code (96 atoms): 714 s on 16 vCPUs (Intel Xeon 6975P-C).", "the phases relaxed again in r²SCAN, in our DFT code, with steps from PET-MAD (96 atoms): 80 s on 8 vCPUs (Intel Xeon).", "r²SCAN relaxations and responses to fields and strains, for 1 phase, in our DFT code (96 atoms): 617 s on 16 vCPUs (Intel Xeon).", "the phases relaxed again in PBEsol, in our DFT code, with steps from PET-MAD (96 atoms): 37 s on 8 vCPUs (Intel Xeon).", "PBEsol relaxations and responses to fields and strains, for 1 phase, in our DFT code (96 atoms): 320 s on 16 vCPUs (AMD EPYC).", "the phases relaxed again in LDA, in our DFT code, with steps from PET-MAD (96 atoms): 33 s on 8 vCPUs (Intel Xeon).", "LDA relaxations and responses to fields and strains, for 1 phase, in our DFT code (96 atoms): 341 s on 16 vCPUs (Intel Xeon).", "HSE06 relaxations and responses to fields and strains, for 1 phase, in our DFT code (96 atoms): 3,467 s on 16 vCPUs (Intel Xeon)."]}